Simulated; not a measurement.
{"what": "The passage of one O₂ molecule from the gas through monolayer h-BN with a 16-atom hole (four rings, fused as in pyrene) whose 10 rim atoms each carry one H.", "series": ["Gases through monolayer h-BN with a 16-atom hole (four rings, fused as in pyrene) whose 10 rim atoms each carry one H (the gas changes)", "O₂ through openings in monolayer h-BN (the opening changes)", "O₂ through sheets with a 16-atom hole (four rings, fused as in pyrene) whose 10 rim atoms each carry one H (the sheet changes)"], "method": "Plane-wave PAW DFT in VASP 6.6.1, with Gaussian smearing of 0.01 eV, and a correction of the energy for the cell's dipole. Structures, and every value that names no other method, are from r²SCAN+rVV10 on Γ alone, at its own lattice constant. Structures, paths and vibrations are on quicker settings (450 eV, coarser grids and softer datasets), and the values under energies are single points at 500 eV. At each minimum and top the next lower total moment was tried too. So was the next higher, if the free guest and the empty sheet have that much, if moments were opposed, or if the gap for turning a spin was under 1.2 eV. Where a low-lying state had two or more unpaired electrons on separate atoms, one start with those opposed was tried as well. The values of HSE06+D3(BJ), rev-vdW-DF2, RPBE+D3(0) are single points at those structures, from r²SCAN+rVV10's lowest spin state and any of another total within 0.4 eV, and not their own minima or saddles. D3 is added by the library dftd3, with no three-body term. The periodic cell is neutral, with one guest, and the sheet free-standing, with no substrate or field. Spin is collinear, with no spin–orbit coupling. Energies are static, with no zero-point or thermal terms, except where they say so.", "search": "The learned potential PET-MAD-S 1.6 proposed the structures. It relaxed the gas from 36 random places and turns within the sheet, each at a fixed height and within 4.2 Å of the defect's middle, and from ten above it. From 1 of the lowest of those in which the gas and the sheet stayed whole, it pulled the gas out to both sides, which gave 1 whole way through. r²SCAN+rVV10 followed the lowest from end to end, by our own optimiser: each image was relaxed across the path, with a spring to its proposed place, and the saddles of any highest humps were then converged with no spring. A saddle's order was tested only in the gas's own vibrations. Minima were relaxed in r²SCAN+rVV10 with every atom free and the cell fixed. No way was tried on which the gas comes out in pieces or changes atoms with the sheet, and reactions weren't searched for, so a lower route or minimum may exist.", "lab_check": "This kind missed four of its five marks against measurements, in r²SCAN+rVV10, one of them only for want of two rates. The barriers out of bilayer silica's cage for Ar, Kr and Xe are 1% under, 11% over and 22% over those that we infer from release temperatures on Ru (Zhong et al., Adv. Funct. Mater. 29, 1806583), so their rise from Ar to Xe is 57% too steep. Ten wells on graphene are 19% deeper in all than values scaled from graphite's, and neon's twice as deep. Three wells' heights are within 4%. Of twelve measured limits on rates through perfect sheets, ten are met, and for two we have no rate. We found no measured barrier for a known vacancy, boundary or hole, so those are unchecked.", "known_errors": "The search can miss a lower path or minimum. Eight random cases were searched again, harder and from another seed: seven gave the same within 2 meV, and one a top 16% higher. In cells 1.8 times as large, three cases on graphene and h-BN had tops and wells within 7%. The other functionals are at the main one's lattice constant, so part of their spread is strain. In graphene and h-BN, RPBE gains about 0.8 eV for each Å by which the sheet's bonds lengthen in all, which can be most of a low barrier, and rev-vdW-DF2 a third of that. On the chalcogenides that turns the relaxations' noise into up to 0.01 eV, or all of helium's well. ", "definitions": "Energies count from the free, relaxed gas and the empty sheet, unless they say otherwise. The path runs from above the sheet to below it. A height is that of the gas's centre of mass over the sheet's middle plane, as that lies about the opening. A well is a minimum in which the gas is whole, and none of its atoms lies within 1.2 times their covalent radii's sum of one of the sheet's. A minimum that fails that test counts as bonded, but for a noble gas's. The energy that is simply called the well's is that of the lowest before the path's first hump, or where the faces are alike or, as here, a flat sheet buckles by under 0.3 Å, of any deeper one after its last, whose mirror image would come first. One within the opening is any between the first and last humps, and can lie outside the sheet. The contacts are the shortest, and the tightest for the atoms' covalent radii, and needn't be whole shells. An element's widening is the mean move, away from the gas and within the sheet's plane, of its atom that is nearest to the gas and any up to 0.3 Å further. A tilt is the angle of the molecule's axis from the upward normal.", "empty_sheet": {"cell": "B56N56H10", "lattice_constant_A": 2.498, "faces_are_alike": false, "widest_straight_channel_radius_to_the_nuclei_A": 2.97, "buckling_A": 0.24, "cell_moment_muB": 0, "gap_between_the_cells_levels_at_Γ_eV": {"r²SCAN+rVV10": 5.06, "HSE06+D3(BJ)": 5.79}, "about": "This is the lowest form that was found from starts near the plain cut. One whose atoms have hopped to other sites could be lower.", "largest_move_as_the_opening_relaxed_A": 0.46}, "free_gas": {"bonds_A": ["O–O 1.223"], "moment_muB": {"r²SCAN+rVV10": 2.0, "HSE06+D3(BJ)": 2.0, "rev-vdW-DF2": 2.0, "RPBE+D3(0)": 2.0}}, "outcome": "There is no barrier to give, as no path gave a reliable top. The search met a minimum in which the gas has bonded to the sheet, 1.37 eV over the free gas in r²SCAN+rVV10, which includes any change in the sheet's own form. The barrier to that wasn't calculated.", "energies": {"well_over_the_free_gas_eV": {"r²SCAN+rVV10": -0.123, "HSE06+D3(BJ)": -0.094, "rev-vdW-DF2": -0.101, "RPBE+D3(0)": -0.124}, "bonded_minimum_over_the_free_gas_eV": {"r²SCAN+rVV10": 1.37, "HSE06+D3(BJ)": 1.77, "rev-vdW-DF2": 1.04, "RPBE+D3(0)": 1.28}}, "agreement": {"well_over_the_free_gas": "The 4 functionals span 0.030 eV (24% of r²SCAN+rVV10's value), and agree on the sign."}, "well_before_the_top": {"height_A": 1.24, "from_the_axis_A": 1.0, "tilt_degrees": 90, "own_bonds_A": ["O–O 1.223"], "closest_contacts_A": ["O to H 2.59", "O to H 2.59", "O to H 2.61", "O to H 2.63"], "bader_charge_e": -0.01, "largest_move_of_a_sheet_atom_A": 0.42, "cell_moment_muB": {"r²SCAN+rVV10": 2.0, "HSE06+D3(BJ)": 2.0, "rev-vdW-DF2": 2.0, "RPBE+D3(0)": 2.0}, "gap_between_the_cells_levels_at_Γ_eV": {"r²SCAN+rVV10": 1.34, "HSE06+D3(BJ)": 2.57}}, "bonded_minimum": {"from_the_axis_A": 2.83, "tilt_degrees": 89, "own_bonds_A": ["O–O 1.396"], "closest_contacts_A": ["O to B 1.52", "O to B 1.53"], "bader_charge_e": -1.13, "largest_move_of_a_sheet_atom_A": 2.01, "cell_moment_muB": {"r²SCAN+rVV10": 2.0, "HSE06+D3(BJ)": 2.0, "rev-vdW-DF2": 2.0, "RPBE+D3(0)": 2.0}, "gap_between_the_cells_levels_at_Γ_eV": {"r²SCAN+rVV10": 0.8, "HSE06+D3(BJ)": 1.49}}, "structures": {"about": "Cartesian positions in Å, from r²SCAN+rVV10, of the guest and then of 30 of the sheet's atoms about its way.", "cell": [[19.986, 0.0, 0.0], [-9.993, 17.309, 0.0], [0.0, 0.0, 14.0]], "empty": ["B -3.12 4.69 -0.12", "N -1.87 4.02 -0.13", "B 1.87 -3.99 0.07", "B -0.62 4.70 -0.08", "N 0.62 4.01 -0.06", "B 4.39 0.38 0.07", "B 3.15 2.53 0.04", "N 4.39 1.81 0.06", "B 1.87 4.68 -0.01", "N 3.13 3.95 0.02", "B -5.62 0.36 -0.08", "N -4.41 -0.39 -0.07", "N -5.62 1.81 -0.12", "B -3.12 -3.96 0.03", "N -1.86 -4.69 0.05", "B -4.38 -1.81 -0.02", "N -3.16 -2.55 0.01", "B -4.40 2.54 -0.15", "B -0.61 -3.99 0.06", "N 0.63 -4.70 0.06", "H -0.56 -2.80 0.08", "H -2.29 -2.05 0.00", "H -3.54 0.11 -0.08", "H -3.37 1.94 -0.19", "H -1.87 3.01 -0.14", "H 0.63 3.00 -0.07", "H 2.14 1.89 0.06", "H 3.33 -0.18 0.09", "H 3.55 -2.05 0.09", "H 1.82 -2.79 0.09"], "well_before_the_top": ["O -1.17 -0.02 1.25", "O -0.55 1.04 1.25", "B -3.12 4.69 0.10", "N -1.87 4.02 0.10", "B 1.87 -3.99 -0.06", "B -0.62 4.70 0.05", "N 0.62 4.01 0.02", "B 4.39 0.38 -0.08", "B 3.15 2.53 -0.06", "N 4.39 1.81 -0.07", "B 1.87 4.68 -0.02", "N 3.13 3.95 -0.05", "B -5.62 0.36 0.13", "N -4.41 -0.39 0.14", "N -5.62 1.81 0.15", "B -3.12 -3.96 0.02", "N -1.86 -4.69 -0.01", "B -4.38 -1.81 0.10", "N -3.16 -2.55 0.08", "B -4.40 2.54 0.18", "B -0.61 -3.99 -0.03", "N 0.63 -4.70 -0.05", "H -0.56 -2.79 -0.03", "H -2.29 -2.05 0.09", "H -3.54 0.11 0.17", "H -3.37 1.94 0.23", "H -1.87 3.01 0.12", "H 0.63 3.00 0.03", "H 2.14 1.89 -0.07", "H 3.33 -0.18 -0.09", "H 3.55 -2.05 -0.09", "H 1.82 -2.79 -0.07"], "bonded_minimum": ["O 3.05 0.24 0.09", "O 2.35 1.45 0.07", "B -3.12 4.68 0.13", "N -1.87 4.00 0.06", "B 1.85 -3.99 0.18", "B -0.62 4.68 -0.02", "N 0.62 3.98 -0.12", "B 4.37 0.41 -0.66", "B 3.17 2.49 -0.69", "N 4.49 1.86 -0.81", "B 1.88 4.66 -0.17", "N 3.12 3.93 -0.31", "B -5.64 0.35 0.31", "N -4.44 -0.40 0.42", "N -5.64 1.80 0.28", "B -3.14 -3.98 0.30", "N -1.88 -4.70 0.26", "B -4.41 -1.83 0.37", "N -3.19 -2.56 0.40", "B -4.41 2.53 0.29", "B -0.63 -4.00 0.27", "N 0.61 -4.71 0.22", "H -0.58 -2.80 0.33", "H -2.31 -2.06 0.46", "H -3.57 0.10 0.48", "H -3.38 1.94 0.37", "H -1.88 2.99 0.06", "H 0.61 2.97 -0.12", "H 2.60 2.39 -1.84", "H 4.01 -0.06 -1.80", "H 3.51 -2.04 -0.05", "H 1.80 -2.79 0.22"]}, "run_times": ["r²SCAN+rVV10 relaxations of the perfect sheet's unit in VASP, at eight lattice constants (2 atoms): 412 s on 8 vCPUs (AMD EPYC).", "starting structures, relaxed by the learned potential PET-MAD-S 1.6, 2 runs (122 atoms): 122 to 554 s each on 4 vCPUs (AMD EPYC).", "r²SCAN+rVV10 relaxation in VASP, with any trials of other spin states, 11 runs (122 to 124 atoms): 796 to 19,329 s each on 16 vCPUs (AMD EPYC, Intel Xeon).", "r²SCAN+rVV10 relaxation in VASP, with any trials of other spin states (2 atoms): 500 s on 8 vCPUs (AMD EPYC).", "a search for resting places and paths, by the learned potential PET-MAD-S 1.6 (124 atoms): 781 s on 8 vCPUs (Intel Xeon).", "r²SCAN+rVV10 relaxation of one image across its path, in VASP, 62 runs (124 atoms): 1,248 to 11,046 s each on 16 vCPUs (AMD EPYC, Intel Xeon).", "r²SCAN+rVV10 search for a saddle in VASP, which didn't settle, 2 runs (124 atoms): 19,045 to 25,685 s each on 16 vCPUs (Intel Xeon).", "r²SCAN+rVV10 search for a saddle in VASP, with the guest's vibrations and any trials of other spin states there (124 atoms): 40,830 s on 16 vCPUs (AMD EPYC).", "single points in VASP, with any trials of other spin states, by r²SCAN+rVV10, rev-vdW-DF2, RPBE+D3(0), 5 runs (2 to 124 atoms): 902 to 10,860 s each on 16 vCPUs (AMD EPYC, Intel Xeon).", "single points in VASP, with any trials of other spin states, by r²SCAN+rVV10, HSE06+D3(BJ), 4 runs (122 to 124 atoms): 1,648 to 9,696 s each on 32 vCPUs (AMD EPYC, Intel Xeon).", "single points in VASP, with any trials of other spin states, by r²SCAN+rVV10 (122 atoms): 729 s on 16 vCPUs (AMD EPYC).", "the guest's vibrations by finite differences, in r²SCAN+rVV10, in VASP (2 atoms): 1,235 s on 8 vCPUs (AMD EPYC).", "single points of the free guest in VASP, with no result as it ran out of memory, 2 runs: 196 to 330 s each on 8 vCPUs (AMD EPYC).", "single points in VASP, with any trials of other spin states, by r²SCAN+rVV10, HSE06+D3(BJ) (2 atoms): 450 s on 16 vCPUs (Intel Xeon).", "single points in VASP, with any trials of other spin states, by r²SCAN+rVV10 (2 atoms): 155 s on 8 vCPUs (AMD EPYC)."]}